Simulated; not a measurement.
{"series": "X• + HF → X–F + H (X is the site's own atom), at the dangling bond that H168 leaves in a stack of Si₃N₄ on the polar faces of Al₀.₂₅Ga₀.₇₅N, and in stacks of the same bonding, by the channel's share of Al", "what_changes": "the channel's share of Al", "about": "These values are gathered from the members' own records, and the series may have further members that aren't given here. A pair of members is compared in the methods that have both. The methods disagree on it if two put it in opposite orders, each by more than any stated margin, and it's otherwise too close to tell if one is within that margin. Signs are counted likewise. A percentage is null where the mean size is within the margin. Agreement between methods doesn't show that they're right.", "quantities": [{"quantity": "the barrier from the start, in eV", "methods_and_checks": ["Plane-wave PAW DFT, with waves that fade out about a cutoff of 510 eV and end at 561, the one k-point (¼, ¼, ¼) and 0.01 eV of Gaussian smearing. A learned potential proposed each route, and r²SCAN and HSE06 each relaxed its ends and its elastic band, unless a member's note says otherwise. The other hybrids are single points on HSE06's path, and the other functionals on r²SCAN's. Each member has its own lowest route, so the partner atoms can differ, as well as what the series changes. A route has a start and an end. Each is this route's own local minimum, with the reactants or the products side by side, and their lowest form can lie well under it. A site alone was relaxed once from the clean stack's structure, with no search for lower forms. Against 10 measured activation energies of H₂'s reaction with dangling bonds and of the H's loss, with zero-point terms, HSE06 was 0.35 eV off on average (16% of their size). That missed our marks, but beat predicting no change between like cases. The others' mean misses were: HISS 0.36 eV (17%), r²SCAN 0.39 eV (18%). At the Si and Ge of a channel, its barriers counted from H₂ in the gas were on average 0.33 eV too low (21%), and its energies to free an H atom 0.48 eV too high (18%). Some of the measured barriers count from H₂ dissolved in the oxide, which could move that first error by 0.1 eV (6%) either way. Those are all in Si, SiGe, SiC or SiO₂, and no other material's, passivant's or step's energy was checked."], "members": [{"member": "0%: a dangling bond on Si, backed by three N, with GaN", "note": "In HSE06 and r²SCAN the H that is given off ends bonded to N5, and not as a free atom. In HSE06 and r²SCAN the top is that of the reactants' approach, and F293–H294 breaks between later images, so no rates are given. ", "HSE06": 0.27, "HISS": 0.27, "LC-ωPBE": 0.27, "r²SCAN": 0.27, "r²SCAN+rVV10": 0.27, "RPBE": 0.26}, {"member": "25%: a dangling bond on Si, backed by three N, with Al₀.₂₅Ga₀.₇₅N", "note": "In HSE06 and r²SCAN the H that is given off ends bonded to N5, and not as a free atom. In HSE06 the start lies under 0.03 eV below the top, and so is hardly a minimum. In r²SCAN the start reacted as it relaxed, so it was relaxed again with Si167–F293 held apart, at about a learned potential's distance. It is no minimum, and energies that count from it depend on that distance. In r²SCAN the program warned that the band's barrier is doubtful. In r²SCAN no point of the path is higher than its start, which stands for the top.", "HSE06": 0.01, "HISS": 0.02, "LC-ωPBE": 0.01, "r²SCAN": 0.0, "r²SCAN+rVV10": 0.0, "RPBE": 0.0}], "agreement": {"margin": 0.05, "all methods": {"on_each_member's_sign": {"agree": 1, "disagree": 0, "too_close_to_tell": 1}, "on_each_pair's_order": {"agree": 1, "disagree": 0}}, "HISS against HSE06": {"on_each_member's_sign": {"agree": 1, "disagree": 0, "too_close_to_tell": 1}, "on_each_pair's_order": {"agree": 1, "disagree": 0}, "mean_difference": 0.005, "mean_absolute_difference_as_percent_of_the_mean_size": 3.6, "mean_absolute_difference_in_changes_between_members_as_percent_of_their_mean_size": 3.8}, "LC-ωPBE against HSE06": {"on_each_member's_sign": {"agree": 1, "disagree": 0, "too_close_to_tell": 1}, "on_each_pair's_order": {"agree": 1, "disagree": 0}, "mean_difference": 0.0, "mean_absolute_difference_as_percent_of_the_mean_size": 0.0, "mean_absolute_difference_in_changes_between_members_as_percent_of_their_mean_size": 0.0}, "r²SCAN against HSE06": {"on_each_member's_sign": {"agree": 1, "disagree": 0, "too_close_to_tell": 1}, "on_each_pair's_order": {"agree": 1, "disagree": 0}, "mean_difference": -0.005, "mean_absolute_difference_as_percent_of_the_mean_size": 3.6, "mean_absolute_difference_in_changes_between_members_as_percent_of_their_mean_size": 3.8}, "r²SCAN+rVV10 against HSE06": {"on_each_member's_sign": {"agree": 1, "disagree": 0, "too_close_to_tell": 1}, "on_each_pair's_order": {"agree": 1, "disagree": 0}, "mean_difference": -0.005, "mean_absolute_difference_as_percent_of_the_mean_size": 3.6, "mean_absolute_difference_in_changes_between_members_as_percent_of_their_mean_size": 3.8}, "RPBE against HSE06": {"on_each_member's_sign": {"agree": 1, "disagree": 0, "too_close_to_tell": 1}, "on_each_pair's_order": {"agree": 1, "disagree": 0}, "mean_difference": -0.01, "mean_absolute_difference_as_percent_of_the_mean_size": 7.1, "mean_absolute_difference_in_changes_between_members_as_percent_of_their_mean_size": 0.0}}}, {"quantity": "the top's height over the separated reactants, with the site neutral, any molecule in the gas and any carrier at the band edge of the material that each member names, in eV", "methods_and_checks": ["Plane-wave PAW DFT, with waves that fade out about a cutoff of 510 eV and end at 561, the one k-point (¼, ¼, ¼) and 0.01 eV of Gaussian smearing. A learned potential proposed each route, and r²SCAN and HSE06 each relaxed its ends and its elastic band, unless a member's note says otherwise. The other hybrids are single points on HSE06's path, and the other functionals on r²SCAN's. Each member has its own lowest route, so the partner atoms can differ, as well as what the series changes. A route has a start and an end. Each is this route's own local minimum, with the reactants or the products side by side, and their lowest form can lie well under it. A site alone was relaxed once from the clean stack's structure, with no search for lower forms. Against 10 measured activation energies of H₂'s reaction with dangling bonds and of the H's loss, with zero-point terms, HSE06 was 0.35 eV off on average (16% of their size). That missed our marks, but beat predicting no change between like cases. The others' mean misses were: HISS 0.36 eV (17%), r²SCAN 0.39 eV (18%). At the Si and Ge of a channel, its barriers counted from H₂ in the gas were on average 0.33 eV too low (21%), and its energies to free an H atom 0.48 eV too high (18%). Some of the measured barriers count from H₂ dissolved in the oxide, which could move that first error by 0.1 eV (6%) either way. Those are all in Si, SiGe, SiC or SiO₂, and no other material's, passivant's or step's energy was checked."], "members": [{"member": "0%: a dangling bond on Si, backed by three N, with GaN", "note": "In HSE06 and r²SCAN the H that is given off ends bonded to N5, and not as a free atom. In HSE06 and r²SCAN the top is that of the reactants' approach, and F293–H294 breaks between later images, so no rates are given. ", "HSE06": 0.18, "HISS": 0.09, "LC-ωPBE": 0.11, "r²SCAN": -0.04, "r²SCAN+rVV10": -0.24, "RPBE": 0.62}, {"member": "25%: a dangling bond on Si, backed by three N, with Al₀.₂₅Ga₀.₇₅N", "note": "In HSE06 and r²SCAN the H that is given off ends bonded to N5, and not as a free atom. In HSE06 the start lies under 0.03 eV below the top, and so is hardly a minimum. In r²SCAN the start reacted as it relaxed, so it was relaxed again with Si167–F293 held apart, at about a learned potential's distance. It is no minimum, and energies that count from it depend on that distance. In r²SCAN the program warned that the band's barrier is doubtful. In r²SCAN no point of the path is higher than its start, which stands for the top.", "HSE06": -0.33, "HISS": -0.36, "LC-ωPBE": -0.38, "r²SCAN": -0.55, "r²SCAN+rVV10": -0.74, "RPBE": 0.03}], "agreement": {"margin": 0.05, "all methods": {"on_each_member's_sign": {"agree": 0, "disagree": 1, "too_close_to_tell": 1}, "on_each_pair's_order": {"agree": 1, "disagree": 0}}, "HISS against HSE06": {"on_each_member's_sign": {"agree": 2, "disagree": 0}, "on_each_pair's_order": {"agree": 1, "disagree": 0}, "mean_difference": -0.06, "mean_absolute_difference_as_percent_of_the_mean_size": 23.5, "mean_absolute_difference_in_changes_between_members_as_percent_of_their_mean_size": 11.8}, "LC-ωPBE against HSE06": {"on_each_member's_sign": {"agree": 2, "disagree": 0}, "on_each_pair's_order": {"agree": 1, "disagree": 0}, "mean_difference": -0.06, "mean_absolute_difference_as_percent_of_the_mean_size": 23.5, "mean_absolute_difference_in_changes_between_members_as_percent_of_their_mean_size": 3.9}, "r²SCAN against HSE06": {"on_each_member's_sign": {"agree": 1, "disagree": 0, "too_close_to_tell": 1}, "on_each_pair's_order": {"agree": 1, "disagree": 0}, "mean_difference": -0.22, "mean_absolute_difference_as_percent_of_the_mean_size": 86.3, "mean_absolute_difference_in_changes_between_members_as_percent_of_their_mean_size": 0.0}, "r²SCAN+rVV10 against HSE06": {"on_each_member's_sign": {"agree": 1, "disagree": 1}, "on_each_pair's_order": {"agree": 1, "disagree": 0}, "mean_difference": -0.415, "mean_absolute_difference_as_percent_of_the_mean_size": 162.7, "mean_absolute_difference_in_changes_between_members_as_percent_of_their_mean_size": 2.0}, "RPBE against HSE06": {"on_each_member's_sign": {"agree": 1, "disagree": 0, "too_close_to_tell": 1}, "on_each_pair's_order": {"agree": 1, "disagree": 0}, "mean_difference": 0.4, "mean_absolute_difference_as_percent_of_the_mean_size": 156.9, "mean_absolute_difference_in_changes_between_members_as_percent_of_their_mean_size": 15.7}}}, {"quantity": "the reaction energy between the separated reactants and products, in eV", "methods_and_checks": ["Plane-wave PAW DFT, with waves that fade out about a cutoff of 510 eV and end at 561, the one k-point (¼, ¼, ¼) and 0.01 eV of Gaussian smearing. A learned potential proposed each route, and r²SCAN and HSE06 each relaxed its ends and its elastic band, unless a member's note says otherwise. The other hybrids are single points on HSE06's path, and the other functionals on r²SCAN's. Each member has its own lowest route, so the partner atoms can differ, as well as what the series changes. A route has a start and an end. Each is this route's own local minimum, with the reactants or the products side by side, and their lowest form can lie well under it. A site alone was relaxed once from the clean stack's structure, with no search for lower forms. Against 10 measured activation energies of H₂'s reaction with dangling bonds and of the H's loss, with zero-point terms, HSE06 was 0.35 eV off on average (16% of their size). That missed our marks, but beat predicting no change between like cases. The others' mean misses were: HISS 0.36 eV (17%), r²SCAN 0.39 eV (18%). At the Si and Ge of a channel, its barriers counted from H₂ in the gas were on average 0.33 eV too low (21%), and its energies to free an H atom 0.48 eV too high (18%). Some of the measured barriers count from H₂ dissolved in the oxide, which could move that first error by 0.1 eV (6%) either way. Those are all in Si, SiGe, SiC or SiO₂, and no other material's, passivant's or step's energy was checked."], "members": [{"member": "0%: a dangling bond on Si, backed by three N, with GaN", "note": "In HSE06 and r²SCAN the H that is given off ends bonded to N5, and not as a free atom. In HSE06 and r²SCAN the top is that of the reactants' approach, and F293–H294 breaks between later images, so no rates are given. ", "HSE06": -0.65, "HISS": -0.83, "LC-ωPBE": -0.84, "r²SCAN": -0.77, "r²SCAN+rVV10": -0.87, "RPBE": -0.23}, {"member": "25%: a dangling bond on Si, backed by three N, with Al₀.₂₅Ga₀.₇₅N", "note": "In HSE06 and r²SCAN the H that is given off ends bonded to N5, and not as a free atom. In HSE06 the start lies under 0.03 eV below the top, and so is hardly a minimum. In r²SCAN the start reacted as it relaxed, so it was relaxed again with Si167–F293 held apart, at about a learned potential's distance. It is no minimum, and energies that count from it depend on that distance. In r²SCAN the program warned that the band's barrier is doubtful. In r²SCAN no point of the path is higher than its start, which stands for the top.", "HSE06": -0.64, "HISS": -0.82, "LC-ωPBE": -0.82, "r²SCAN": -0.75, "r²SCAN+rVV10": -0.85, "RPBE": -0.21}], "agreement": {"margin": 0.05, "all methods": {"on_each_member's_sign": {"agree": 2, "disagree": 0}, "on_each_pair's_order": {"agree": 0, "disagree": 0, "too_close_to_tell": 1}}, "HISS against HSE06": {"on_each_member's_sign": {"agree": 2, "disagree": 0}, "on_each_pair's_order": {"agree": 0, "disagree": 0, "too_close_to_tell": 1}, "mean_difference": -0.18, "mean_absolute_difference_as_percent_of_the_mean_size": 27.9, "mean_absolute_difference_in_changes_between_members_as_percent_of_their_mean_size": null}, "LC-ωPBE against HSE06": {"on_each_member's_sign": {"agree": 2, "disagree": 0}, "on_each_pair's_order": {"agree": 0, "disagree": 0, "too_close_to_tell": 1}, "mean_difference": -0.185, "mean_absolute_difference_as_percent_of_the_mean_size": 28.7, "mean_absolute_difference_in_changes_between_members_as_percent_of_their_mean_size": null}, "r²SCAN against HSE06": {"on_each_member's_sign": {"agree": 2, "disagree": 0}, "on_each_pair's_order": {"agree": 0, "disagree": 0, "too_close_to_tell": 1}, "mean_difference": -0.115, "mean_absolute_difference_as_percent_of_the_mean_size": 17.8, "mean_absolute_difference_in_changes_between_members_as_percent_of_their_mean_size": null}, "r²SCAN+rVV10 against HSE06": {"on_each_member's_sign": {"agree": 2, "disagree": 0}, "on_each_pair's_order": {"agree": 0, "disagree": 0, "too_close_to_tell": 1}, "mean_difference": -0.215, "mean_absolute_difference_as_percent_of_the_mean_size": 33.3, "mean_absolute_difference_in_changes_between_members_as_percent_of_their_mean_size": null}, "RPBE against HSE06": {"on_each_member's_sign": {"agree": 2, "disagree": 0}, "on_each_pair's_order": {"agree": 0, "disagree": 0, "too_close_to_tell": 1}, "mean_difference": 0.425, "mean_absolute_difference_as_percent_of_the_mean_size": 65.9, "mean_absolute_difference_in_changes_between_members_as_percent_of_their_mean_size": null}}}]}